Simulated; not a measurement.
{"formula": "CsVO(SO4)2", "space_group": "P2_1/c", "property": "band gap", "method": {"name": "HSE06, without phonons or spin–orbit coupling, but for the values that name the coupling", "program": "dft", "known_error": "In our tests on 25 oxides of early transition metals to which it gave 2 to 4 eV, HSE06 missed the measured gap, mostly an edge of absorption, by 0.4 eV on average, and was usually too wide."}, "notes": ["Coordinates of k are in the reciprocal axes of the conventional cell."], "structure": {"cell": {"a": 9.919, "b": 8.922, "c": 10.234, "beta": 115.14}, "sites": [["Cs", "4e", 0.0364, 0.1809, 0.1909], ["V", "4e", 0.491, 0.1576, 0.7903], ["S", "4e", 0.2568, 0.5949, 0.1049], ["S", "4e", 0.3169, 0.1219, 0.0223], ["O", "4e", 0.1578, 0.0978, 0.9517], ["O", "4e", 0.1636, 0.6937, 0.1423], ["O", "4e", 0.1844, 0.5184, 0.9688], ["O", "4e", 0.3271, 0.0185, 0.727], ["O", "4e", 0.3521, 0.1933, 0.1675], ["O", "4e", 0.3754, 0.2132, 0.9406], ["O", "4e", 0.3889, 0.6821, 0.1029], ["O", "4e", 0.3948, 0.5278, 0.5524], ["O", "4e", 0.437, 0.6139, 0.8122]], "relaxed_in": "r²SCAN", "starting_structure": "a calculated one from the Materials Cloud three-dimensional crystals database, as copied in the data set Massive Atomic Diversity"}, "values": {"band_gap_eV": 3.34, "gap_type": "direct", "valence_top_at": "zone-boundary point k = (0.5, 0, 0)", "conduction_bottom_at": "zone-boundary point k = (0.5, 0, 0)", "least_direct_gap_eV": 3.34, "band_gap_with_spin_orbit_eV": 3.34}, "ground_state": {"method": "r²SCAN", "program": "dft", "energy_above_hull_meV_per_atom": 0, "band_gap_eV": 2.08, "magnetic_order": "none"}, "notes_on_the_results": {"notes": ["The conduction bands are as low at Γ, to within 0.01 eV.", "Spin–orbit coupling doesn't change the gap in r²SCAN on this structure, and so is taken not to change HSE06's."]}, "run_times": {"this_property": ["HSE06 single point with band energies (52 atoms, 12 k-points, bands at 8 k-points): 47 s on 32 vCPUs (AMD EPYC).", "r²SCAN+SOC single point with band energies (52 atoms, 16 k-points, with a search for the band edges over many further k-points): 47 s on 16 vCPUs (AMD EPYC).", "Together these used 38 vCPU-minutes.", "Of these, the runs added for a study of the band edges with spin–orbit coupling (methods run: r²SCAN+SOC) used 13 vCPU-minutes.", "A calculation may also rest on runs that weren't added for it."]}}